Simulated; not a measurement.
{"material": "amorphous SiO₂/largely crystalline HfO₂ with an oxide layer of 75% Ba and 25% Po", "family": "dipole layers between amorphous silica and largely crystalline hafnia", "design": {"dopant": "Ba", "codopant": "Po", "share": 25}, "added_cations_1e14_per_cm2": {"Ba": 5.44, "Po": 1.81}, "method": "Learned potentials made this structure. NEP89 quenched the two films, and PET-MAD relaxed them, and then, with every mass set to 25 u, melted the middle of the stack at 5000 K, held it at 3200 K for 4.5 ps, cooled it to 1400 K in 9 ps and then to 100 K, and relaxed it. r²SCAN at 500 eV (PAW, Γ point, dipole correction) then relaxed it for up to 12 steps, towards 0.12 eV/Å. Atoms tagged 0 stayed where the potentials put them, and those tagged 2 moved as one body. The undoped stacks' and crystalline oxides' values were calculated beforehand in the DFT code, with the same PAW files. A threshold shift is the vacuum step of a blank, which is the same stack with a layer of HfO₂, less this stack's.", "check_against_measurements": "This method missed its check: for six elements, differences between mean shifts were 0.32 V off, where 0.25 was allowed and predicting no change gives 0.44. That supports a large change's direction, and not its size. The other quantities are unchecked. No measured shift was compared for Ba. No measured shift was compared for Po.", "limits": "There is no silicon channel, gate metal or fixed charge, and the layer was put at the interface by hand. The potentials have no explicit long-range electrostatics. PET-MAD's energies favour large dipoles more than r²SCAN's do, so it probably exaggerates differences between layers. The slab's free faces can set its gap. The melt's height is fixed by an assumed volume for each oxide, which the added thickness mostly repeats.", "note": "This is one small glass. Its step scatters from glass to glass by 0.6 to 1.2 V, depending on the layer, so only the mean of many is a prediction. A state's shares are as the DFT code divides it among the atoms, and another division would give other shares.", "zero_of_the_shifts": "The blank only adds HfO₂ to HfO₂, which should shift nothing, yet its vacuum step lies 0.26 ± 0.05 V from that of the stack with no layer, for an unknown cause. So the zero of these shifts is unsure by about that much, and those from the blank were mostly more negative than the measured ones.", "threshold_shift_of_all_cells_V": {"mean": -1.208, "standard_error": 0.083, "cells": 128, "mean_from_the_stack_with_no_layer": -0.944}, "r2SCAN": {"vacuum_step_hafnia_less_silica_eV": 0.496, "slab_gap_eV": 2.047, "highest_filled_state_shares": {"O": 0.92, "Si": 0.0, "Hf": 0.03, "Po": 0.01, "Ba": 0.04}, "lowest_empty_state_shares": {"O": 0.49, "Si": 0.51, "Hf": 0.0, "Po": 0.0, "Ba": 0.0}, "threshold_shift_V": -1.847, "largest_force_left_eV_per_angstrom": 0.031, "dopants": {"Ba": {"effective_coordination_number": 5.12, "oxygen_bond_angstrom": 2.675, "share_of_its_oxygens_on_Si": 0.4, "share_of_its_oxygens_on_Hf": 0.52}, "Po": {"effective_coordination_number": 4.05, "oxygen_bond_angstrom": 2.109, "share_of_its_oxygens_on_Si": 0.0, "share_of_its_oxygens_on_Hf": 0.71}}, "Si_O_Si_bridges": 44, "oxygens_on_one_Si": 7, "O_O_bonds": 0}, "structure_from_the_learned_potentials": {"cell_angstrom": [10.5, 10.5, 29.0], "elements": "O O O O Si O O Si O Si O Si O O O O O Si Si O O Si Si Si O Si O O O Si O O O Si Si O O O Si O Si O O Si O Si O O Si O O O O O Si O O O O O O Si O Si Si O O O Si O O Si O O Hf O O O O O Hf O Hf Hf O O O Hf Hf O Hf Hf O O Hf Hf O O O O O O O O O Hf O O Hf Hf O O O O O O O Hf O O O Hf Hf Hf O Hf Hf O O O Hf O O O Hf O O O Hf O Hf O Hf O O Po O O O Ba Ba O O O Ba Ba Po O Ba O Ba O", "tags": "111010101100111010101010011111110101000001110000000000011001110011110001112212122212112122222111111122121221212212112121112111222212211221112122111111111111111111", "positions_angstrom": [[0.495, 4.792, 10.105], [8.023, 8.184, 9.594], [8.44, 4.249, 10.802], [5.884, 2.443, 5.28], [10.022, 1.65, 12.833], [0.564, 1.267, 5.195], [4.248, 1.932, 12.011], [8.22, 1.629, 8.08], [8.916, 5.887, 8.824], [1.96, 5.586, 10.05], [4.979, 0.571, 7.046], [3.121, 4.092, 7.463], [6.458, 2.562, 10.952], [0.888, 9.656, 9.571], [10.315, 8.43, 14.293], [8.508, 2.124, 5.041], [5.096, 8.691, 13.675], [9.2, 8.319, 5.657], [1.746, 8.484, 8.774], [8.0, 7.351, 5.051], [5.284, 0.744, 9.643], [5.835, 0.018, 8.299], [6.387, 9.123, 12.861], [1.862, 1.843, 8.557], [3.276, 1.653, 5.411], [4.561, 7.907, 8.771], [8.63, 1.944, 9.594], [2.997, 4.836, 8.935], [9.263, 9.108, 11.878], [9.479, 5.369, 10.235], [9.301, 6.593, 11.295], [1.506, 7.057, 9.507], [7.012, 6.582, 7.328], [8.402, 7.944, 11.154], [3.934, 6.487, 5.95], [3.282, 8.912, 9.032], [9.583, 1.3, 7.277], [5.411, 6.386, 5.256], [4.66, 1.943, 6.23], [0.157, 7.94, 5.008], [6.974, 6.236, 5.727], [9.789, 0.396, 13.858], [2.063, 1.514, 10.041], [8.061, 2.688, 10.915], [1.915, 0.639, 7.466], [9.534, 1.0, 5.674], [1.792, 3.168, 7.595], [2.84, 7.321, 5.091], [8.152, 7.243, 8.289], [7.395, 0.229, 7.892], [2.162, 9.77, 5.205], [4.149, 7.168, 7.392], [7.429, 4.682, 5.409], [3.195, 5.057, 6.175], [1.643, 8.293, 5.588], [2.246, 9.906, 11.91], [4.921, 6.941, 9.947], [9.048, 9.944, 5.406], [7.467, 2.858, 7.322], [7.667, 9.395, 13.911], [0.279, 2.844, 13.529], [5.428, 1.247, 11.219], [4.41, 3.12, 7.319], [1.981, 0.748, 5.82], [1.343, 0.106, 10.847], [0.171, 1.008, 11.482], [5.753, 8.93, 8.367], [8.539, 2.1, 12.322], [7.337, 3.072, 5.714], [9.196, 7.953, 7.26], [1.437, 8.235, 7.185], [9.293, 9.356, 13.515], [6.187, 10.5, 11.98], [0.473, 8.581, 20.37], [2.24, 0.483, 23.564], [0.487, 6.882, 23.988], [7.39, 5.835, 19.781], [2.243, 9.73, 21.98], [5.741, 0.712, 18.276], [5.741, 9.737, 21.976], [9.239, 0.484, 23.562], [5.74, 7.21, 22.177], [9.255, 10.015, 19.869], [5.74, 0.487, 23.561], [0.478, 5.841, 20.245], [9.27, 0.813, 18.267], [5.74, 1.96, 22.171], [7.509, 2.001, 18.553], [7.491, 8.324, 22.46], [7.491, 4.441, 23.933], [5.74, 5.736, 23.565], [0.492, 3.069, 22.462], [3.991, 4.441, 23.937], [0.488, 3.356, 20.275], [7.647, 7.391, 18.496], [0.578, 2.104, 18.526], [9.358, 8.623, 18.306], [3.91, 8.577, 20.25], [4.003, 3.313, 20.298], [3.998, 0.62, 20.062], [0.49, 4.439, 23.933], [9.241, 7.205, 22.167], [9.229, 3.355, 18.339], [7.493, 6.884, 23.987], [7.581, 8.569, 20.275], [7.491, 3.074, 22.459], [2.24, 7.202, 22.174], [7.493, 0.595, 20.078], [3.989, 8.322, 22.464], [9.22, 4.689, 19.841], [7.49, 9.692, 23.935], [0.489, 9.689, 23.931], [7.508, 3.34, 20.302], [2.24, 1.952, 22.172], [7.417, 1.878, 16.448], [2.062, 8.627, 18.299], [3.988, 6.882, 23.992], [5.699, 4.646, 19.794], [9.241, 1.955, 22.172], [5.381, 5.89, 17.862], [0.538, 2.134, 16.526], [2.269, 4.699, 19.854], [3.99, 3.073, 22.462], [3.847, 7.343, 18.49], [4.057, 7.652, 16.425], [2.26, 10.002, 19.831], [2.24, 5.733, 23.566], [5.74, 4.488, 21.978], [3.989, 1.632, 23.988], [3.991, 9.691, 23.937], [4.004, 2.024, 18.528], [7.489, 1.634, 23.986], [9.238, 9.733, 21.977], [4.369, 2.034, 16.262], [5.737, 9.937, 19.877], [9.241, 4.482, 21.976], [0.49, 1.631, 23.991], [4.037, 5.855, 19.968], [0.499, 7.251, 18.843], [5.762, 8.482, 18.463], [9.24, 5.735, 23.559], [0.531, 0.599, 20.042], [0.491, 8.319, 22.459], [2.242, 4.481, 21.981], [2.292, 0.802, 18.194], [5.984, 2.855, 15.251], [2.32, 3.341, 18.377], [9.387, 6.092, 18.231], [6.976, 7.869, 11.946], [9.606, 4.006, 15.866], [2.731, 2.596, 14.046], [7.244, 7.442, 16.493], [2.124, 6.114, 18.306], [5.756, 3.236, 18.389], [5.164, 5.007, 11.314], [2.562, 7.862, 13.157], [5.617, 6.256, 15.845], [2.654, 5.622, 11.481], [5.831, 9.788, 16.127], [4.603, 4.428, 14.598], [0.274, 10.108, 16.381], [7.008, 4.505, 15.919]]}, "structure_after_r2SCAN": {"cell_angstrom": [10.5, 10.5, 29.0], "elements": "O O O O Si O O Si O Si O Si O O O O O Si Si O O Si Si Si O Si O O O Si O O O Si Si O O O Si O Si O O Si O Si O O Si O O O O O Si O O O O O O Si O Si Si O O O Si O O Si O O Hf O O O O O Hf O Hf Hf O O O Hf Hf O Hf Hf O O Hf Hf O O O O O O O O O Hf O O Hf Hf O O O O O O O Hf O O O Hf Hf Hf O Hf Hf O O O Hf O O O Hf O O O Hf O Hf O Hf O O Po O O O Ba Ba O O O Ba Ba Po O Ba O Ba O", "tags": "111010101100111010101010011111110101000001110000000000011001110011110001112212122212112122222111111122121221212212112121112111222212211221112122111111111111111111", "positions_angstrom": [[0.483, 4.716, 10.041], [8.055, 8.187, 9.576], [8.413, 4.258, 10.78], [5.884, 2.443, 5.28], [10.069, 1.667, 12.7], [0.564, 1.267, 5.195], [4.28, 1.788, 12.062], [8.22, 1.629, 8.08], [8.915, 5.873, 8.791], [1.919, 5.56, 10.018], [4.979, 0.571, 7.046], [3.121, 4.092, 7.463], [6.435, 2.558, 10.962], [0.897, 9.632, 9.536], [10.372, 8.411, 14.177], [8.508, 2.124, 5.041], [5.16, 8.693, 13.487], [9.2, 8.319, 5.657], [1.742, 8.442, 8.778], [8.0, 7.351, 5.051], [5.258, 0.789, 9.598], [5.835, 0.018, 8.299], [6.479, 9.098, 12.716], [1.862, 1.843, 8.557], [3.276, 1.653, 5.411], [4.586, 7.851, 8.803], [8.598, 1.962, 9.588], [2.987, 4.84, 8.921], [9.344, 9.102, 11.774], [9.485, 5.331, 10.193], [9.392, 6.567, 11.244], [1.42, 7.002, 9.446], [7.012, 6.582, 7.328], [8.488, 7.909, 11.113], [3.934, 6.487, 5.95], [3.278, 8.808, 9.108], [9.583, 1.3, 7.277], [5.411, 6.386, 5.256], [4.66, 1.943, 6.23], [0.157, 7.94, 5.008], [6.974, 6.236, 5.727], [9.906, 0.395, 13.716], [2.12, 1.469, 10.023], [8.033, 2.7, 10.911], [1.915, 0.639, 7.466], [9.534, 1.0, 5.674], [1.792, 3.168, 7.595], [2.84, 7.321, 5.091], [8.152, 7.243, 8.289], [7.395, 0.229, 7.892], [2.162, 9.77, 5.205], [4.149, 7.168, 7.392], [7.429, 4.682, 5.409], [3.195, 5.057, 6.175], [1.643, 8.293, 5.588], [2.153, 9.926, 11.942], [4.998, 6.86, 9.937], [9.048, 9.944, 5.406], [7.467, 2.858, 7.322], [7.744, 9.431, 13.764], [0.364, 2.879, 13.3], [5.448, 1.203, 11.191], [4.41, 3.12, 7.319], [1.981, 0.748, 5.82], [1.318, 0.097, 10.811], [0.096, 1.021, 11.299], [5.734, 8.932, 8.393], [8.544, 2.118, 12.307], [7.337, 3.072, 5.714], [9.196, 7.953, 7.26], [1.437, 8.235, 7.185], [9.373, 9.364, 13.406], [6.31, 10.441, 11.793], [0.777, 8.585, 19.991], [2.549, 0.478, 23.187], [0.796, 6.877, 23.611], [7.679, 5.836, 19.357], [2.552, 9.725, 21.603], [6.062, 0.713, 17.943], [6.05, 9.732, 21.599], [9.548, 0.48, 23.185], [6.049, 7.205, 21.8], [9.563, 10.015, 19.501], [6.049, 0.482, 23.184], [0.77, 5.846, 19.879], [9.574, 0.812, 17.882], [6.049, 1.955, 21.794], [7.812, 2.0, 18.2], [7.8, 8.319, 22.083], [7.8, 4.437, 23.556], [6.049, 5.732, 23.188], [0.801, 3.065, 22.085], [4.3, 4.436, 23.56], [0.796, 3.36, 19.885], [7.967, 7.398, 18.11], [0.89, 2.119, 18.161], [9.663, 8.622, 17.925], [4.211, 8.576, 19.868], [4.309, 3.317, 19.926], [4.307, 0.614, 19.711], [0.799, 4.435, 23.556], [9.55, 7.2, 21.79], [9.536, 3.349, 17.974], [7.802, 6.879, 23.61], [7.893, 8.564, 19.885], [7.8, 3.069, 22.082], [2.549, 7.198, 21.797], [7.81, 0.594, 19.719], [4.298, 8.317, 22.087], [9.518, 4.689, 19.471], [7.8, 9.687, 23.558], [0.798, 9.684, 23.554], [7.824, 3.346, 19.921], [2.549, 1.948, 21.795], [7.694, 1.944, 16.079], [2.353, 8.622, 17.928], [4.297, 6.878, 23.615], [5.992, 4.648, 19.429], [9.55, 1.951, 21.796], [5.578, 5.836, 17.461], [0.879, 2.184, 16.146], [2.569, 4.7, 19.49], [4.299, 3.068, 22.085], [4.125, 7.326, 18.134], [4.282, 7.641, 16.064], [2.57, 9.998, 19.467], [2.549, 5.728, 23.188], [6.049, 4.483, 21.601], [4.298, 1.628, 23.611], [4.3, 9.686, 23.56], [4.321, 2.026, 18.201], [7.798, 1.629, 23.609], [9.547, 9.728, 21.6], [4.673, 2.009, 15.96], [6.05, 9.919, 19.52], [9.55, 4.478, 21.599], [0.799, 1.626, 23.614], [4.329, 5.86, 19.617], [0.797, 7.241, 18.479], [6.062, 8.456, 18.098], [9.549, 5.731, 23.182], [0.842, 0.604, 19.646], [0.8, 8.314, 22.082], [2.551, 4.477, 21.604], [2.617, 0.795, 17.814], [6.23, 2.826, 14.88], [2.642, 3.342, 18.009], [9.694, 6.079, 17.838], [7.079, 7.792, 11.909], [9.768, 4.078, 15.553], [2.756, 2.607, 14.192], [7.49, 7.392, 16.116], [2.414, 6.097, 17.935], [6.069, 3.241, 18.024], [5.073, 4.9, 11.472], [2.661, 7.834, 13.092], [5.856, 6.271, 15.485], [2.596, 5.645, 11.45], [5.984, 9.812, 15.857], [4.796, 4.382, 14.202], [0.612, 10.096, 16.105], [7.2, 4.52, 15.467]]}, "run_times": ["melt and quench of 2 cells with the learned potential PET-MAD, 64 runs (162 atoms): 1,970 to 12,846 s each on 4 vCPUs (AMD EPYC, Intel Xeon).", "r²SCAN relaxation, 128 runs (162 atoms): 371 to 2,532 s each on 16 vCPUs (AMD EPYC, Intel Xeon).", "HSE06 single point, 4 runs (162 atoms): 584 to 1,464 s each on 16 vCPUs (AMD EPYC, Intel Xeon)."]}